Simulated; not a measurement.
{"material": "amorphous Si₅₉Mg₄₁ oxide", "nominal_atomic_percent": {"Mg": 15.83, "O": 61.39, "Si": 22.78}, "how_its_cells_were_made": "The learned potential PET-MAD-S 1.6 cooled 6 melts of about 101 atoms (starting temperature 3700 to 4000 K) at 80 to 88 K/ps, with its pressure corrected to DFT's, to 45% of their starting temperature, and then to 300 K in a few ps. VASP, in r²SCAN+rVV10 without spin, then relaxed each glass's atoms and volume at 0 K. Springs kept the hot anions from pairing. So fast a quench leaves more disorder than a real glass has, and the composition may really crystallise or unmix.", "cell": "Number 1 of 6. One cell's values scatter about the glass's.", "atoms_in_the_cell": {"Mg": 16, "O": 62, "Si": 23}, "structure": {"method": "A learned potential's quench, last relaxed in r²SCAN+rVV10 by our DFT code.", "cubic_cell_side_angstrom": 10.765, "positions_angstrom": {"Mg": [[1.07, 1.09, 9.91], [10.39, 3.11, 0.55], [8.78, 9.12, 3.0], [4.1, 6.71, 6.92], [0.55, 6.64, 10.51], [6.98, 7.74, 5.92], [0.93, 8.79, 3.45], [3.86, 1.33, 0.46], [6.15, 4.87, 5.65], [9.02, 5.0, 9.56], [9.63, 6.74, 5.12], [7.3, 7.43, 0.23], [5.49, 1.23, 4.91], [0.38, 10.73, 7.34], [3.47, 10.29, 2.85], [3.78, 6.54, 10.42]], "O": [[4.71, 6.49, 8.77], [9.02, 2.92, 4.99], [0.97, 8.49, 10.46], [3.63, 8.55, 10.43], [0.63, 4.33, 8.42], [5.9, 4.13, 8.39], [2.8, 8.54, 6.82], [1.74, 3.92, 6.11], [3.34, 2.97, 4.34], [1.75, 6.32, 7.09], [8.09, 6.31, 1.91], [2.18, 0.6, 7.81], [9.5, 2.35, 2.48], [0.91, 6.25, 1.99], [4.53, 10.49, 8.8], [3.38, 1.42, 2.29], [6.37, 9.02, 9.67], [9.92, 4.85, 3.31], [9.68, 10.58, 6.18], [5.51, 6.86, 0.65], [4.79, 2.53, 10.18], [6.42, 2.99, 5.54], [4.22, 5.03, 5.87], [7.64, 6.13, 4.63], [10.03, 6.6, 9.02], [2.51, 0.04, 10.62], [7.87, 9.1, 4.72], [8.85, 7.65, 6.77], [10.18, 5.28, 6.22], [7.24, 9.73, 7.2], [9.01, 3.02, 9.88], [0.34, 8.62, 7.7], [7.35, 6.04, 9.54], [5.12, 10.37, 0.74], [4.28, 10.71, 6.17], [2.79, 9.5, 4.43], [2.16, 3.85, 2.15], [1.07, 1.75, 3.4], [4.9, 8.47, 2.59], [3.41, 6.3, 1.84], [10.3, 1.02, 8.72], [8.32, 2.37, 7.44], [2.12, 5.56, 10.23], [2.39, 5.49, 4.11], [7.33, 9.16, 1.69], [4.97, 8.14, 5.66], [8.84, 8.9, 9.13], [10.27, 10.39, 3.06], [9.96, 5.28, 0.63], [5.52, 0.03, 3.28], [7.41, 0.8, 5.42], [9.92, 7.52, 2.98], [1.46, 2.96, 10.37], [4.55, 2.0, 7.56], [7.5, 4.01, 3.06], [7.76, 0.59, 9.28], [0.64, 7.87, 5.19], [6.42, 6.22, 7.0], [5.65, 5.9, 3.1], [2.16, 9.22, 1.92], [3.26, 3.95, 8.58], [0.13, 1.16, 0.9]], "Si": [[2.96, 4.36, 5.17], [3.77, 9.2, 5.65], [4.89, 6.92, 2.11], [7.55, 9.83, 8.8], [10.64, 1.07, 2.47], [7.84, 2.32, 5.92], [8.21, 10.18, 5.87], [9.0, 3.51, 3.5], [4.66, 3.14, 8.74], [7.27, 5.64, 3.13], [9.65, 7.87, 8.13], [3.76, 0.59, 7.64], [0.76, 4.95, 6.92], [2.46, 2.49, 3.02], [9.94, 6.06, 2.15], [2.18, 5.44, 2.51], [5.91, 9.74, 2.14], [1.91, 4.17, 9.44], [2.17, 9.29, 0.31], [8.88, 1.77, 8.87], [6.14, 5.75, 8.52], [4.86, 9.57, 10.06], [1.32, 7.84, 6.63]]}}, "density": {"method": "The volume that VASP's r²SCAN+rVV10 gave after the learned potential's quench.", "known_error": "It was 4% from the measured density (root mean square) in 45 oxide glasses and dense films.", "g_per_cm3": 2.7}, "thermal_conductivity": {"method": "Calculated by the harmonic theory of Allen and Feldman, in r²SCAN+rVV10 without spin, by our plane-wave PAW DFT code. That relaxed the cell's atoms again at its volume, to 0.003 eV/Å, and found its force constants by perturbation theory, at 500 eV and Γ. They were interpolated to 4×4×4 wavevectors, with the long-ranged forces of the Born charges. A mode's diffusivity sums its couplings to the others by the heat flux, and we gave that sum's delta function a Gaussian's standard deviation of 1.4 meV, which is four spacings of the lower half of the modes. The modes have Bose–Einstein statistics, and the structure is frozen at every temperature. Anharmonicity, the long free paths of sound waves, any electrons' heat and a film's interfaces are left out.", "known_error": "It usually reads low, and it failed its check on films. For about 55 bulk oxide glasses at room temperature, it gave a median 0.8 of the measured value, and 0.65 to 1.1 for eight in ten. About a quarter of those were measured as diffusivities, which we multiplied by our own heat capacities. For 19 oxide and nitride films the median was 0.8 too, but that range was 0.5 to 1.6, and it predicted the changes between one laboratory's films no better than assuming none. In–Zn and In–Ga–Zn oxides read 0.45 to 0.75, and no oxide of Hf or Zr could be checked. Other temperatures are nearly unchecked, and the cold values can be much lower still, as Si₃N₄'s was at 100 K.", "at_300_k_w_per_m_k": 0.985, "along_x_y_and_z_at_300_k_w_per_m_k": [0.99, 1.06, 0.907], "by_temperature_w_per_m_k": {"100 K": 0.455, "150 K": 0.663, "200 K": 0.808, "250 K": 0.91, "300 K": 0.985, "400 K": 1.08, "500 K": 1.14, "600 K": 1.18}}, "dielectric_response": {"method": "Perturbation theory in r²SCAN+rVV10 by our DFT code, on a shifted 2×2×2 mesh, with the ions' part from the harmonic modes at Γ. One soft mode can dominate that part in a cell.", "known_error": "These weren't themselves checked against measurements. In 356 oxide cells both constants were a median 2% above those of a method in VASP, whose static constant erred by about 25% against measured oxides. That one was 1.6 to 1.8 times too high for five of nine films with much La or Zr, and only 0.4 to 0.6 of the four highest measured constants, those of Nb₂O₅, SrTa₂O₆, LaLuO₃ and a bismuth borate.", "electronic_dielectric_constant": 2.49, "static_dielectric_constant": 6.71, "mean_born_charges_e": {"Mg": 2.05, "O": -1.68, "Si": 3.09}}, "run_times": ["r²SCAN+rVV10 relaxation, perturbation theory with a field and Allen–Feldman sums in our DFT code (101 atoms): 433 s on 16 vCPUs (AMD EPYC)."]}